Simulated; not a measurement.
{"formula": "Mn5Rh6Ge", "space_group": "Immm", "property": "orbital make-up of the electronic states", "method": {"name": "r²SCAN, with Löwdin's projections of the states", "program": "our DFT code", "known_error": "In our tests on 61 crystals, our DFT code and VASP agreed within 0.05 eV on a centre and 1 point on a share nine times in ten, but another choice of orbitals often changes a share by 10 to 60% of itself, and typically moves a centre by 0.1 eV, or by 0.3 for an early metal's d and 0.7 for a metal's p."}, "notes": ["Our DFT code projects the states on free atoms' orbitals, made orthogonal by Löwdin's method, and our own script averages over energy, so counts and shares are approximate.", "A shell's centre is the mean energy of the middle 80% of its filled states, over all its element's atoms, and its marks are the means around their 10% and 90% points. Its count includes its share of the bonds, so a formally empty shell has one too.", "Energies are from the Fermi level, and states are counted down to −12 eV, or −17 for Ge 4s and Ge 4p. A shell may have gaps between its marks, so its centre is a mean and needn't be a level. Weight in a distant band can pull a mark far out, and the centre too.", "Densities of states are of both spins, and are converged to about 5%, except beside narrow peaks and in dips. Those at the Fermi level are averaged over about 0.1 eV, so beside a steep edge they take in its tail.", "The rest of the states lies in shells that aren't named, such as most elements' outer s, or in no orbital, as between the atoms. Most metals' empty p shells aren't projected on, so their neighbours' counts and shares take in part of that weight.", "The remaining notes are on the crystal's structure and ground state.", "A non-collinear magnetic order, of which none was calculated, may be lower.", "r²SCAN can give a metal moments that are too large, or that the real one lacks, and can choose the wrong order.", "r²SCAN's large moments on Mn made several metals' volumes over 5% too large in our tests."], "caution": "The crystal's structure or ground state is in some doubt; see the notes after the results.", "values": {"filled_shells": {"Mn 3d": {"electrons_per_atom": 5.5, "centre_eV": -2.77, "lower_mark_eV": -4.7, "upper_mark_eV": -1.0}, "Rh 4d": {"electrons_per_atom": 8.5, "centre_eV": -2.71, "lower_mark_eV": -4.8, "upper_mark_eV": -0.9}, "Ge 4s": {"electrons_per_atom": 1.4, "centre_eV": -9.72, "lower_mark_eV": -10.6, "upper_mark_eV": -3.5}, "Ge 4p": {"electrons_per_atom": 2.9, "centre_eV": -4.49, "lower_mark_eV": -6.3, "upper_mark_eV": -1.3}}, "states_at_the_fermi_level_per_eV_per_atom": 0.43, "mean_states_per_eV_per_atom_in_ranges_from_the_fermi_level": {"−1.5 to 0 eV": 1.02, "−0.3 to 0 eV": 0.51, "0 to 0.3 eV": 0.46, "0 to 1.5 eV": 0.41}, "shares_at_the_fermi_level_percent": {"Rh 4d": 59, "Mn 3d": 25, "Ge 4p": 3, "Ge 4s": 1, "the rest": 12}, "states_at_the_fermi_level_per_eV_per_atom_of_its_element": {"Mn 3d": 0.26, "Rh 4d": 0.51, "Ge 4s": 0.034, "Ge 4p": 0.17}}, "structure": {"cell": {"a": 4.242, "b": 6.172, "c": 12.771}, "sites": [["Mn", "2a", 0, 0, 0], ["Mn", "4i", 0, 0, 0.3266], ["Mn", "4j", 0.5, 0, 0.1638], ["Rh", "4h", 0, 0.236, 0.5], ["Rh", "8l", 0, 0.2559, 0.1633], ["Ge", "2d", 0.5, 0, 0.5]], "relaxed_in": "r²SCAN", "starting_structure": "a calculated one from the Alexandria database"}, "ground_state": {"method": "r²SCAN", "program": "our DFT code", "energy_above_hull_meV_per_atom": 0, "magnetic_order": "antiferromagnetic"}, "notes_on_the_results": {"notes": ["Within 1.5 eV of the Fermi level the density of states, per eV and atom and averaged over about 0.1 eV, is highest (1.90) at the lower end of that range. Within 1.5 eV of the Fermi level it is lowest (0.26) at +0.65 eV.", "The remaining notes are on the crystal's structure and ground state.", "In its magnetic order, a distortion shifts atoms by up to 0.02 Å, which is averaged out in the structure that is given."]}, "run_times": {"this_property": ["Our DFT code, r²SCAN single point with density of states (24 atoms, 162 k-points, 1,056-point k-mesh for the density of states, spin-polarised): 20 min on 16 vCPUs (Intel Xeon)."]}}